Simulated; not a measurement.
{"formula": "TiNbZn", "space_group": "Fmm2", "property": "altermagnetism and spin splitting", "method": {"name": "r²SCAN", "program": "dft", "known_error": "Its classing of a given order agreed with a second analysis for all 137 antiferromagnets in our tests, so it is as sure as the calculated order and structure."}, "notes": ["The remaining notes are on the crystal's structure and ground state.", "r²SCAN can give a metal moments that are too large, or that the real one lacks, and can choose the wrong order."], "caution": "The crystal's structure or ground state is in some doubt; see the notes after the results.", "values": {"is_altermagnet": false, "largest_spin_moment_within_a_sphere_μB": 0.61}, "structure": {"cell": {"a": 3.713, "b": 4.064, "c": 13.06}, "sites": [["Ti", "4a", 0, 0, 0], ["Nb", "4a", 0, 0, 0.3253], ["Zn", "4a", 0, 0, 0.6599]], "relaxed_in": "r²SCAN", "starting_structure": "a calculated one from the Alexandria database"}, "ground_state": {"method": "r²SCAN", "program": "dft", "energy_above_hull_meV_per_atom": 62, "magnetic_order": "antiferromagnetic", "kind_of_order_is_decided_in_this_method": false}, "notes_on_the_results": {"notes": ["In the calculated order, spins are parallel out to 6.37 Å, and opposed in all of the Ti–Ti pairs at 6.79 Å and in all at 6.84 Å. The real crystal's pattern can be another.", "It isn't an altermagnet, since a translation takes one spin's atoms to the other's, which makes the two spins' bands the same at every k-point. None of the orders that were searched is one.", "The remaining notes are on the crystal's structure and ground state.", "The magnetic order is undecided, since the lowest states are too close to rank with confidence."]}}